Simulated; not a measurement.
{"formula": "VNi8B2", "space_group": "C2/m", "property": "orbital make-up of the electronic states", "method": {"name": "r²SCAN, with Löwdin's projections of the states", "program": "our DFT code", "known_error": "In our tests on 61 crystals, our DFT code and VASP agreed within 0.05 eV on a centre and 1 point on a share nine times in ten, but another choice of orbitals often changes a share by 10 to 60% of itself, and typically moves a centre by 0.1 eV, or by 0.3 for an early metal's d and 0.7 for a metal's p."}, "notes": ["Our DFT code projects the states on free atoms' orbitals, made orthogonal by Löwdin's method, and our own script averages over energy, so counts and shares are approximate.", "A shell's centre is the mean energy of the middle 80% of its filled states, over all its element's atoms, and its marks are the means around their 10% and 90% points. Its count includes its share of the bonds, so a formally empty shell has one too.", "Energies are from the Fermi level, and states are counted down to −12 eV, or −17 for V 3d and B 2p. A shell may have gaps between its marks, so its centre is a mean and needn't be a level. Weight in a distant band can pull a mark far out, and the centre too.", "Densities of states are of both spins, and are converged to about 5%, except beside narrow peaks and in dips. Those at the Fermi level are averaged over about 0.1 eV, so beside a steep edge they take in its tail.", "The rest of the states lies in shells that aren't named, such as most elements' outer s, or in no orbital, as between the atoms. Most metals' empty p shells aren't projected on, so their neighbours' counts and shares take in part of that weight."], "values": {"filled_shells": {"V 3d": {"electrons_per_atom": 3.9, "centre_eV": -2.58, "lower_mark_eV": -4.4, "upper_mark_eV": -0.6}, "Ni 3d": {"electrons_per_atom": 8.8, "centre_eV": -2.15, "lower_mark_eV": -4.2, "upper_mark_eV": -0.6}, "B 2p": {"electrons_per_atom": 2.8, "centre_eV": -4.69, "lower_mark_eV": -6.6, "upper_mark_eV": -1.7}}, "states_at_the_fermi_level_per_eV_per_atom": 0.56, "mean_states_per_eV_per_atom_in_ranges_from_the_fermi_level": {"−1.5 to 0 eV": 1.62, "−0.3 to 0 eV": 0.84, "0 to 0.3 eV": 0.39, "0 to 1.5 eV": 0.62}, "shares_at_the_fermi_level_percent": {"Ni 3d": 68, "V 3d": 15, "B 2p": 6, "the rest": 11}, "states_at_the_fermi_level_per_eV_per_atom_of_its_element": {"V 3d": 0.92, "Ni 3d": 0.52, "B 2p": 0.17}}, "structure": {"cell": {"a": 6.357, "b": 9.31, "c": 3.794, "beta": 104.31}, "sites": [["V", "2a", 0, 0, 0], ["Ni", "4g", 0, 0.2507, 0], ["Ni", "4i", 0.388, 0, 0.1972], ["Ni", "8j", 0.196, 0.1304, 0.5843], ["B", "4h", 0, 0.3191, 0.5]], "relaxed_in": "r²SCAN", "starting_structure": "a calculated one from the Alexandria database"}, "ground_state": {"method": "r²SCAN", "program": "our DFT code", "energy_above_hull_meV_per_atom": 85, "magnetic_order": "none"}, "notes_on_the_results": {"notes": ["Within 1.5 eV of the Fermi level the density of states, per eV and atom and averaged over about 0.1 eV, is highest (2.19) at −0.85 eV. Within 1.5 eV of the Fermi level it is lowest (0.30) at +0.55 eV."]}, "run_times": {"this_property": ["Our DFT code, r²SCAN single point with density of states (11 atoms, 490 k-points, 3,042-point k-mesh for the density of states): 39 s on 16 vCPUs (AMD EPYC)."]}}